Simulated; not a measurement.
{"formula": "BaMg2Si2O7", "space_group": "C2/c", "property": "infrared spectrum", "method": {"name": "r²SCAN, from the harmonic vibrations at Γ and the Born charges", "program": "dft", "known_error": "In our tests of r²SCAN on 200 measured infrared and Raman lines of 41 crystals, half of the frequencies were within 1.6% and nine in ten within 7%, soft ones worst, but no intensity was compared with a measurement."}, "notes": ["By symmetry, the optical modes are 35Ag + 37Bg, seen in Raman spectra alone; and 34Au + 35Bu, seen in infrared spectra alone.", "Only a few kinds of bond are examined in naming a mode's motion, so it may also stretch others.", "The lines are at their harmonic, transverse frequencies. Stability away from Γ wasn't calculated. Intensities are areas, averaged over directions and for a mole of the formula as it's written. A relative one has the largest as 100, and is null where symmetry forbids the line. Brackets give the direction of the field that is absorbed. Only the main shares of the kinetic energy are given.", "The remaining notes are on the crystal's structure and ground state.", "The gap in r²SCAN is typically 20 to 30% too narrow, by our tests."], "caution": "Some of these results are doubtful; see the notes after them.", "values": {"infrared_active_lines": 69, "strongest_line_cm-1": 906, "its_intensity_km_per_mol": 692, "total_intensity_km_per_mol": 7195, "highest_polar_longitudinal_frequency_cm-1": 1059, "lines": [{"frequency_cm-1": 54, "symmetry": "Bg", "relative_intensity": null, "raman_active": true, "kinetic_energy": "O 56%, Mg 24%"}, {"frequency_cm-1": 65, "symmetry": "Au (∥ b)", "relative_intensity": 0, "raman_active": false, "kinetic_energy": "Ba 91%"}, {"frequency_cm-1": 66, "symmetry": "Bg", "relative_intensity": null, "raman_active": true, "kinetic_energy": "Ba 74%, O 18%"}, {"frequency_cm-1": 76, "symmetry": "Ag", "relative_intensity": null, "raman_active": true, "kinetic_energy": "Ba 96%"}, {"frequency_cm-1": 78, "symmetry": "Bu (⊥ b)", "relative_intensity": 4, "raman_active": false, "kinetic_energy": "Ba 79%"}, {"frequency_cm-1": 78, "symmetry": "Bg", "relative_intensity": null, "raman_active": true, "kinetic_energy": "Ba 92%"}, {"frequency_cm-1": 79, "symmetry": "Ag", "relative_intensity": null, "raman_active": true, "kinetic_energy": "Ba 92%"}, {"frequency_cm-1": 85, "symmetry": "Bu (⊥ b)", "relative_intensity": 15, "raman_active": false, "kinetic_energy": "Ba 62%, O 25%"}, {"frequency_cm-1": 87, "symmetry": "Ag", "relative_intensity": null, "raman_active": true, "kinetic_energy": "Ba 70%, O 21%"}, {"frequency_cm-1": 100, "symmetry": "Bu (⊥ b)", "relative_intensity": 3, "raman_active": false, "kinetic_energy": "O 43%, Ba 29%, Mg 20%"}, {"frequency_cm-1": 106, "symmetry": "Ag", "relative_intensity": null, "raman_active": true, "kinetic_energy": "O 60%, Si 20%"}, {"frequency_cm-1": 107, "symmetry": "Au (∥ b)", "relative_intensity": 5, "raman_active": false, "kinetic_energy": "Ba 76%"}, {"frequency_cm-1": 108, "symmetry": "Bg", "relative_intensity": null, "raman_active": true, "kinetic_energy": "Ba 77%, O 16%"}, {"frequency_cm-1": 112, "symmetry": "Bu (⊥ b)", "relative_intensity": 3, "raman_active": false, "kinetic_energy": "O 52%, Si 27%, Mg 15%", "motion": "shifts Si₂O₇ groups"}, {"frequency_cm-1": 113, "symmetry": "Au (∥ b)", "relative_intensity": 8, "raman_active": false, "kinetic_energy": "Ba 61%, O 24%"}, {"frequency_cm-1": 115, "symmetry": "Bg", "relative_intensity": null, "raman_active": true, "kinetic_energy": "O 46%, Ba 20%, Si 18%"}, {"frequency_cm-1": 118, "symmetry": "Au (∥ b)", "relative_intensity": 5, "raman_active": false, "kinetic_energy": "O 43%, Mg 20%, Ba 19%"}, {"frequency_cm-1": 122, "symmetry": "Bu (⊥ b)", "relative_intensity": 4, "raman_active": false, "kinetic_energy": "O 49%, Ba 29%"}, {"frequency_cm-1": 139, "symmetry": "Bg", "relative_intensity": null, "raman_active": true, "kinetic_energy": "O 79%", "motion": "turns Si₂O₇ groups"}, {"frequency_cm-1": 140, "symmetry": "Bg", "relative_intensity": null, "raman_active": true, "kinetic_energy": "O 64%"}, {"frequency_cm-1": 143, "symmetry": "Ag", "relative_intensity": null, "raman_active": true, "kinetic_energy": "O 70%"}, {"frequency_cm-1": 147, "symmetry": "Au (∥ b)", "relative_intensity": 1, "raman_active": false, "kinetic_energy": "O 73%, Si 17%"}, {"frequency_cm-1": 152, "symmetry": "Bu (⊥ b)", "relative_intensity": 6, "raman_active": false, "kinetic_energy": "O 66%, Mg 22%"}, {"frequency_cm-1": 155, "symmetry": "Ag", "relative_intensity": null, "raman_active": true, "kinetic_energy": "O 62%, Si 19%, Mg 18%"}, {"frequency_cm-1": 155, "symmetry": "Bg", "relative_intensity": null, "raman_active": true, "kinetic_energy": "O 55%, Si 21%, Mg 19%"}, {"frequency_cm-1": 158, "symmetry": "Au (∥ b)", "relative_intensity": 0, "raman_active": false, "kinetic_energy": "O 67%, Si 17%"}, {"frequency_cm-1": 159, "symmetry": "Ag", "relative_intensity": null, "raman_active": true, "kinetic_energy": "O 72%"}, {"frequency_cm-1": 162, "symmetry": "Bu (⊥ b)", "relative_intensity": 14, "raman_active": false, "kinetic_energy": "O 73%, Mg 17%"}, {"frequency_cm-1": 177, "symmetry": "Au (∥ b)", "relative_intensity": 0, "raman_active": false, "kinetic_energy": "O 64%, Mg 31%", "motion": "bends Si₂O₇ groups"}, {"frequency_cm-1": 182, "symmetry": "Bg", "relative_intensity": null, "raman_active": true, "kinetic_energy": "O 51%, Mg 28%, Si 21%"}, {"frequency_cm-1": 188, "symmetry": "Bu (⊥ b)", "relative_intensity": 4, "raman_active": false, "kinetic_energy": "O 58%, Mg 20%, Si 20%"}, {"frequency_cm-1": 192, "symmetry": "Ag", "relative_intensity": null, "raman_active": true, "kinetic_energy": "O 53%, Mg 27%, Si 20%"}, {"frequency_cm-1": 200, "symmetry": "Ag", "relative_intensity": null, "raman_active": true, "kinetic_energy": "O 60%, Mg 24%"}, {"frequency_cm-1": 201, "symmetry": "Au (∥ b)", "relative_intensity": 4, "raman_active": false, "kinetic_energy": "O 57%, Mg 23%, Si 20%"}, {"frequency_cm-1": 202, "symmetry": "Bg", "relative_intensity": null, "raman_active": true, "kinetic_energy": "O 52%, Mg 23%, Si 22%"}, {"frequency_cm-1": 212, "symmetry": "Bu (⊥ b)", "relative_intensity": 2, "raman_active": false, "kinetic_energy": "O 66%, Mg 22%"}, {"frequency_cm-1": 212, "symmetry": "Au (∥ b)", "relative_intensity": 0, "raman_active": false, "kinetic_energy": "O 73%"}, {"frequency_cm-1": 214, "symmetry": "Ag", "relative_intensity": null, "raman_active": true, "kinetic_energy": "O 55%, Si 28%, Mg 17%"}, {"frequency_cm-1": 215, "symmetry": "Bg", "relative_intensity": null, "raman_active": true, "kinetic_energy": "O 51%, Mg 28%, Si 18%"}, {"frequency_cm-1": 233, "symmetry": "Bu (⊥ b)", "relative_intensity": 7, "raman_active": false, "kinetic_energy": "O 77%, Mg 16%", "motion": "bends Si₂O₇ groups"}, {"frequency_cm-1": 236, "symmetry": "Au (∥ b)", "relative_intensity": 4, "raman_active": false, "kinetic_energy": "O 72%, Mg 17%"}, {"frequency_cm-1": 242, "symmetry": "Bg", "relative_intensity": null, "raman_active": true, "kinetic_energy": "O 78%"}, {"frequency_cm-1": 243, "symmetry": "Au (∥ b)", "relative_intensity": 0, "raman_active": false, "kinetic_energy": "O 81%"}, {"frequency_cm-1": 248, "symmetry": "Ag", "relative_intensity": null, "raman_active": true, "kinetic_energy": "O 75%"}, {"frequency_cm-1": 254, "symmetry": "Ag", "relative_intensity": null, "raman_active": true, "kinetic_energy": "O 76%, Si 20%"}, {"frequency_cm-1": 264, "symmetry": "Bg", "relative_intensity": null, "raman_active": true, "kinetic_energy": "O 61%, Mg 35%"}, {"frequency_cm-1": 268, "symmetry": "Bu (⊥ b)", "relative_intensity": 5, "raman_active": false, "kinetic_energy": "Mg 57%, O 37%"}, {"frequency_cm-1": 282, "symmetry": "Au (∥ b)", "relative_intensity": 0, "raman_active": false, "kinetic_energy": "O 87%"}, {"frequency_cm-1": 287, "symmetry": "Bu (⊥ b)", "relative_intensity": 2, "raman_active": false, "kinetic_energy": "O 57%, Mg 37%"}, {"frequency_cm-1": 295, "symmetry": "Ag", "relative_intensity": null, "raman_active": true, "kinetic_energy": "O 60%, Mg 34%"}, {"frequency_cm-1": 295, "symmetry": "Bg", "relative_intensity": null, "raman_active": true, "kinetic_energy": "O 54%, Mg 34%", "motion": "bends Si₂O₇ groups"}, {"frequency_cm-1": 300, "symmetry": "Bu (⊥ b)", "relative_intensity": 3, "raman_active": false, "kinetic_energy": "O 72%, Mg 17%", "motion": "bends Si₂O₇ groups"}, {"frequency_cm-1": 302, "symmetry": "Au (∥ b)", "relative_intensity": 1, "raman_active": false, "kinetic_energy": "O 59%, Mg 29%"}, {"frequency_cm-1": 307, "symmetry": "Bg", "relative_intensity": null, "raman_active": true, "kinetic_energy": "O 47%, Mg 47%"}, {"frequency_cm-1": 313, "symmetry": "Bu (⊥ b)", "relative_intensity": 14, "raman_active": false, "kinetic_energy": "O 65%, Mg 28%", "motion": "bends Si₂O₇ groups"}, {"frequency_cm-1": 314, "symmetry": "Ag", "relative_intensity": null, "raman_active": true, "kinetic_energy": "O 67%, Mg 25%", "motion": "bends Si₂O₇ groups"}, {"frequency_cm-1": 319, "symmetry": "Bg", "relative_intensity": null, "raman_active": true, "kinetic_energy": "O 52%, Mg 40%"}, {"frequency_cm-1": 329, "symmetry": "Au (∥ b)", "relative_intensity": 1, "raman_active": false, "kinetic_energy": "O 48%, Mg 36%, Si 16%"}, {"frequency_cm-1": 335, "symmetry": "Ag", "relative_intensity": null, "raman_active": true, "kinetic_energy": "O 56%, Mg 38%"}, {"frequency_cm-1": 336, "symmetry": "Bu (⊥ b)", "relative_intensity": 40, "raman_active": false, "kinetic_energy": "Mg 52%, O 35%"}, {"frequency_cm-1": 341, "symmetry": "Au (∥ b)", "relative_intensity": 4, "raman_active": false, "kinetic_energy": "Mg 47%, O 43%"}, {"frequency_cm-1": 343, "symmetry": "Bg", "relative_intensity": null, "raman_active": true, "kinetic_energy": "Mg 48%, O 44%"}, {"frequency_cm-1": 351, "symmetry": "Ag", "relative_intensity": null, "raman_active": true, "kinetic_energy": "O 48%, Mg 34%, Si 17%", "motion": "bends Si₂O₇ groups"}, {"frequency_cm-1": 364, "symmetry": "Bg", "relative_intensity": null, "raman_active": true, "kinetic_energy": "O 56%, Mg 37%"}, {"frequency_cm-1": 366, "symmetry": "Ag", "relative_intensity": null, "raman_active": true, "kinetic_energy": "Mg 63%, O 31%", "motion": "stretches Mg–O"}, {"frequency_cm-1": 369, "symmetry": "Bu (⊥ b)", "relative_intensity": 10, "raman_active": false, "kinetic_energy": "O 54%, Mg 35%"}, {"frequency_cm-1": 380, "symmetry": "Bu (⊥ b)", "relative_intensity": 0, "raman_active": false, "kinetic_energy": "O 48%, Mg 47%", "motion": "stretches Mg–O"}, {"frequency_cm-1": 384, "symmetry": "Bg", "relative_intensity": null, "raman_active": true, "kinetic_energy": "Mg 53%, O 43%", "motion": "stretches Mg–O"}, {"frequency_cm-1": 403, "symmetry": "Ag", "relative_intensity": null, "raman_active": true, "kinetic_energy": "O 62%, Mg 32%", "motion": "bends Si₂O₇ groups"}, {"frequency_cm-1": 405, "symmetry": "Au (∥ b)", "relative_intensity": 3, "raman_active": false, "kinetic_energy": "O 45%, Mg 43%"}, {"frequency_cm-1": 406, "symmetry": "Bg", "relative_intensity": null, "raman_active": true, "kinetic_energy": "O 53%, Mg 31%, Si 16%", "motion": "bends Si₂O₇ groups"}, {"frequency_cm-1": 412, "symmetry": "Au (∥ b)", "relative_intensity": 8, "raman_active": false, "kinetic_energy": "O 80%, Mg 16%", "motion": "bends Si₂O₇ groups"}, {"frequency_cm-1": 416, "symmetry": "Bu (⊥ b)", "relative_intensity": 0, "raman_active": false, "kinetic_energy": "Mg 58%, O 30%", "motion": "stretches Mg–O"}, {"frequency_cm-1": 422, "symmetry": "Au (∥ b)", "relative_intensity": 31, "raman_active": false, "kinetic_energy": "Mg 52%, O 24%, Si 24%", "motion": "stretches Mg–O"}, {"frequency_cm-1": 432, "symmetry": "Ag", "relative_intensity": null, "raman_active": true, "kinetic_energy": "O 47%, Mg 38%", "motion": "stretches Mg–O"}, {"frequency_cm-1": 438, "symmetry": "Bu (⊥ b)", "relative_intensity": 10, "raman_active": false, "kinetic_energy": "O 65%, Mg 20%, Si 15%", "motion": "bends Si₂O₇ groups"}, {"frequency_cm-1": 446, "symmetry": "Bg", "relative_intensity": null, "raman_active": true, "kinetic_energy": "O 74%, Mg 18%", "motion": "bends Si₂O₇ groups"}, {"frequency_cm-1": 451, "symmetry": "Au (∥ b)", "relative_intensity": 18, "raman_active": false, "kinetic_energy": "O 70%, Si 23%", "motion": "bends Si₂O₇ groups"}, {"frequency_cm-1": 452, "symmetry": "Bu (⊥ b)", "relative_intensity": 22, "raman_active": false, "kinetic_energy": "O 70%, Si 22%", "motion": "bends Si₂O₇ groups"}, {"frequency_cm-1": 456, "symmetry": "Bg", "relative_intensity": null, "raman_active": true, "kinetic_energy": "O 65%, Si 18%, Mg 17%", "motion": "bends Si₂O₇ groups"}, {"frequency_cm-1": 463, "symmetry": "Bu (⊥ b)", "relative_intensity": 7, "raman_active": false, "kinetic_energy": "O 63%, Mg 31%", "motion": "bends Si₂O₇ groups"}, {"frequency_cm-1": 463, "symmetry": "Ag", "relative_intensity": null, "raman_active": true, "kinetic_energy": "O 82%", "motion": "bends Si₂O₇ groups"}, {"frequency_cm-1": 465, "symmetry": "Au (∥ b)", "relative_intensity": 2, "raman_active": false, "kinetic_energy": "O 75%", "motion": "bends Si₂O₇ groups"}, {"frequency_cm-1": 465, "symmetry": "Bg", "relative_intensity": null, "raman_active": true, "kinetic_energy": "O 63%, Mg 25%", "motion": "bends Si₂O₇ groups"}, {"frequency_cm-1": 471, "symmetry": "Ag", "relative_intensity": null, "raman_active": true, "kinetic_energy": "O 68%, Mg 17%, Si 15%", "motion": "bends Si₂O₇ groups"}, {"frequency_cm-1": 474, "symmetry": "Ag", "relative_intensity": null, "raman_active": true, "kinetic_energy": "O 67%, Si 16%, Mg 16%", "motion": "bends Si₂O₇ groups"}, {"frequency_cm-1": 482, "symmetry": "Au (∥ b)", "relative_intensity": 22, "raman_active": false, "kinetic_energy": "O 65%, Mg 29%", "motion": "bends Si₂O₇ groups"}, {"frequency_cm-1": 489, "symmetry": "Bu (⊥ b)", "relative_intensity": 1, "raman_active": false, "kinetic_energy": "O 59%, Mg 26%, Si 16%", "motion": "bends Si₂O₇ groups"}, {"frequency_cm-1": 492, "symmetry": "Ag", "relative_intensity": null, "raman_active": true, "kinetic_energy": "O 80%", "motion": "bends Si₂O₇ groups"}, {"frequency_cm-1": 496, "symmetry": "Au (∥ b)", "relative_intensity": 4, "raman_active": false, "kinetic_energy": "O 70%, Si 17%", "motion": "bends Si₂O₇ groups"}, {"frequency_cm-1": 503, "symmetry": "Bu (⊥ b)", "relative_intensity": 2, "raman_active": false, "kinetic_energy": "O 55%, Si 24%, Mg 21%", "motion": "bends Si₂O₇ groups"}, {"frequency_cm-1": 503, "symmetry": "Bg", "relative_intensity": null, "raman_active": true, "kinetic_energy": "O 51%, Mg 35%", "motion": "bends Si₂O₇ groups"}, {"frequency_cm-1": 509, "symmetry": "Au (∥ b)", "relative_intensity": 56, "raman_active": false, "kinetic_energy": "O 75%, Si 18%", "motion": "bends Si₂O₇ groups"}, {"frequency_cm-1": 514, "symmetry": "Bu (⊥ b)", "relative_intensity": 7, "raman_active": false, "kinetic_energy": "O 70%, Mg 19%", "motion": "bends Si₂O₇ groups"}, {"frequency_cm-1": 521, "symmetry": "Bg", "relative_intensity": null, "raman_active": true, "kinetic_energy": "O 52%, Mg 28%, Si 20%", "motion": "bends Si₂O₇ groups"}, {"frequency_cm-1": 522, "symmetry": "Ag", "relative_intensity": null, "raman_active": true, "kinetic_energy": "O 72%", "motion": "bends Si₂O₇ groups"}, {"frequency_cm-1": 531, "symmetry": "Bg", "relative_intensity": null, "raman_active": true, "kinetic_energy": "O 75%", "motion": "bends Si₂O₇ groups"}, {"frequency_cm-1": 540, "symmetry": "Au (∥ b)", "relative_intensity": 13, "raman_active": false, "kinetic_energy": "O 73%, Mg 15%", "motion": "bends Si₂O₇ groups"}, {"frequency_cm-1": 541, "symmetry": "Bg", "relative_intensity": null, "raman_active": true, "kinetic_energy": "O 66%, Mg 24%", "motion": "bends Si₂O₇ groups"}, {"frequency_cm-1": 548, "symmetry": "Bu (⊥ b)", "relative_intensity": 19, "raman_active": false, "kinetic_energy": "O 66%, Mg 25%", "motion": "bends Si₂O₇ groups"}, {"frequency_cm-1": 549, "symmetry": "Ag", "relative_intensity": null, "raman_active": true, "kinetic_energy": "O 69%, Mg 18%", "motion": "bends Si₂O₇ groups"}, {"frequency_cm-1": 576, "symmetry": "Bu (⊥ b)", "relative_intensity": 51, "raman_active": false, "kinetic_energy": "O 72%", "motion": "bends Si₂O₇ groups"}, {"frequency_cm-1": 602, "symmetry": "Au (∥ b)", "relative_intensity": 0, "raman_active": false, "kinetic_energy": "O 77%", "motion": "bends Si₂O₇ groups"}, {"frequency_cm-1": 603, "symmetry": "Bg", "relative_intensity": null, "raman_active": true, "kinetic_energy": "O 72%", "motion": "bends Si₂O₇ groups"}, {"frequency_cm-1": 604, "symmetry": "Ag", "relative_intensity": null, "raman_active": true, "kinetic_energy": "O 79%", "motion": "bends Si₂O₇ groups"}, {"frequency_cm-1": 614, "symmetry": "Ag", "relative_intensity": null, "raman_active": true, "kinetic_energy": "O 71%, Si 17%", "motion": "bends Si₂O₇ groups"}, {"frequency_cm-1": 617, "symmetry": "Au (∥ b)", "relative_intensity": 5, "raman_active": false, "kinetic_energy": "O 75%, Si 15%", "motion": "bends Si₂O₇ groups"}, {"frequency_cm-1": 618, "symmetry": "Bg", "relative_intensity": null, "raman_active": true, "kinetic_energy": "O 73%, Mg 16%", "motion": "bends Si₂O₇ groups"}, {"frequency_cm-1": 619, "symmetry": "Bu (⊥ b)", "relative_intensity": 4, "raman_active": false, "kinetic_energy": "O 71%, Si 16%", "motion": "bends Si₂O₇ groups"}, {"frequency_cm-1": 708, "symmetry": "Bg", "relative_intensity": null, "raman_active": true, "kinetic_energy": "O 59%, Si 39%", "motion": "stretches Si–O symmetrically"}, {"frequency_cm-1": 709, "symmetry": "Ag", "relative_intensity": null, "raman_active": true, "kinetic_energy": "O 63%, Si 37%", "motion": "stretches Si–O symmetrically"}, {"frequency_cm-1": 709, "symmetry": "Bu (⊥ b)", "relative_intensity": 22, "raman_active": false, "kinetic_energy": "O 54%, Si 42%", "motion": "stretches Si–O symmetrically"}, {"frequency_cm-1": 710, "symmetry": "Au (∥ b)", "relative_intensity": 1, "raman_active": false, "kinetic_energy": "O 58%, Si 39%", "motion": "stretches Si–O symmetrically"}, {"frequency_cm-1": 860, "symmetry": "Bg", "relative_intensity": null, "raman_active": true, "kinetic_energy": "O 87%", "motion": "stretches Si–O symmetrically"}, {"frequency_cm-1": 863, "symmetry": "Bu (⊥ b)", "relative_intensity": 7, "raman_active": false, "kinetic_energy": "O 86%", "motion": "stretches Si–O symmetrically"}, {"frequency_cm-1": 863, "symmetry": "Ag", "relative_intensity": null, "raman_active": true, "kinetic_energy": "O 86%", "motion": "stretches Si–O symmetrically"}, {"frequency_cm-1": 865, "symmetry": "Au (∥ b)", "relative_intensity": 67, "raman_active": false, "kinetic_energy": "O 85%", "motion": "stretches Si–O"}, {"frequency_cm-1": 906, "symmetry": "Bu (⊥ b)", "relative_intensity": 100, "raman_active": false, "kinetic_energy": "O 61%, Si 39%", "motion": "stretches Si–O antisymmetrically"}, {"frequency_cm-1": 911, "symmetry": "Bg", "relative_intensity": null, "raman_active": true, "kinetic_energy": "O 62%, Si 38%", "motion": "stretches Si–O antisymmetrically"}, {"frequency_cm-1": 917, "symmetry": "Au (∥ b)", "relative_intensity": 3, "raman_active": false, "kinetic_energy": "O 62%, Si 38%", "motion": "stretches Si–O antisymmetrically"}, {"frequency_cm-1": 918, "symmetry": "Bu (⊥ b)", "relative_intensity": 49, "raman_active": false, "kinetic_energy": "O 70%, Si 30%", "motion": "stretches Si–O"}, {"frequency_cm-1": 918, "symmetry": "Ag", "relative_intensity": null, "raman_active": true, "kinetic_energy": "O 59%, Si 40%", "motion": "stretches Si–O antisymmetrically"}, {"frequency_cm-1": 925, "symmetry": "Au (∥ b)", "relative_intensity": 15, "raman_active": false, "kinetic_energy": "O 66%, Si 34%", "motion": "stretches Si–O"}, {"frequency_cm-1": 929, "symmetry": "Ag", "relative_intensity": null, "raman_active": true, "kinetic_energy": "O 60%, Si 40%", "motion": "stretches Si–O"}, {"frequency_cm-1": 936, "symmetry": "Bg", "relative_intensity": null, "raman_active": true, "kinetic_energy": "O 70%, Si 30%", "motion": "stretches Si–O"}, {"frequency_cm-1": 937, "symmetry": "Bu (⊥ b)", "relative_intensity": 85, "raman_active": false, "kinetic_energy": "O 63%, Si 36%", "motion": "stretches Si–O antisymmetrically"}, {"frequency_cm-1": 939, "symmetry": "Bg", "relative_intensity": null, "raman_active": true, "kinetic_energy": "O 70%, Si 29%", "motion": "stretches Si–O antisymmetrically"}, {"frequency_cm-1": 944, "symmetry": "Ag", "relative_intensity": null, "raman_active": true, "kinetic_energy": "O 81%, Si 18%", "motion": "stretches Si–O"}, {"frequency_cm-1": 947, "symmetry": "Au (∥ b)", "relative_intensity": 61, "raman_active": false, "kinetic_energy": "O 80%, Si 19%", "motion": "stretches Si–O antisymmetrically"}, {"frequency_cm-1": 953, "symmetry": "Bu (⊥ b)", "relative_intensity": 12, "raman_active": false, "kinetic_energy": "O 78%, Si 21%", "motion": "stretches Si–O antisymmetrically"}, {"frequency_cm-1": 955, "symmetry": "Bg", "relative_intensity": null, "raman_active": true, "kinetic_energy": "O 67%, Si 32%", "motion": "stretches Si–O antisymmetrically"}, {"frequency_cm-1": 958, "symmetry": "Ag", "relative_intensity": null, "raman_active": true, "kinetic_energy": "O 63%, Si 36%", "motion": "stretches Si–O"}, {"frequency_cm-1": 969, "symmetry": "Au (∥ b)", "relative_intensity": 0, "raman_active": false, "kinetic_energy": "O 64%, Si 35%", "motion": "stretches Si–O antisymmetrically"}, {"frequency_cm-1": 974, "symmetry": "Bg", "relative_intensity": null, "raman_active": true, "kinetic_energy": "O 57%, Si 43%", "motion": "stretches Si–O antisymmetrically"}, {"frequency_cm-1": 975, "symmetry": "Ag", "relative_intensity": null, "raman_active": true, "kinetic_energy": "O 59%, Si 41%", "motion": "stretches Si–O antisymmetrically"}, {"frequency_cm-1": 985, "symmetry": "Bu (⊥ b)", "relative_intensity": 41, "raman_active": false, "kinetic_energy": "O 57%, Si 43%", "motion": "stretches Si–O antisymmetrically"}, {"frequency_cm-1": 988, "symmetry": "Au (∥ b)", "relative_intensity": 17, "raman_active": false, "kinetic_energy": "O 56%, Si 44%", "motion": "stretches Si–O antisymmetrically"}, {"frequency_cm-1": 991, "symmetry": "Bu (⊥ b)", "relative_intensity": 99, "raman_active": false, "kinetic_energy": "O 55%, Si 45%", "motion": "stretches Si–O antisymmetrically"}, {"frequency_cm-1": 1027, "symmetry": "Ag", "relative_intensity": null, "raman_active": true, "kinetic_energy": "O 59%, Si 41%", "motion": "stretches Si–O antisymmetrically"}, {"frequency_cm-1": 1039, "symmetry": "Au (∥ b)", "relative_intensity": 5, "raman_active": false, "kinetic_energy": "O 58%, Si 42%", "motion": "stretches Si–O antisymmetrically"}, {"frequency_cm-1": 1041, "symmetry": "Bg", "relative_intensity": null, "raman_active": true, "kinetic_energy": "O 56%, Si 43%", "motion": "stretches Si–O antisymmetrically"}]}, "structure": {"cell": {"a": 7.245, "b": 12.688, "c": 13.755, "beta": 90.21}, "sites": [["Ba", "8f", 0.1996, 0.0179, 0.1204], ["Mg", "4e", 0, 0.2293, 0.25], ["Mg", "4e", 0, 0.7691, 0.25], ["Mg", "8f", 0.0391, 0.235, 0.5095], ["Si", "8f", 0.1762, 0.3957, 0.6207], ["Si", "8f", 0.2142, 0.3729, 0.1337], ["O", "8f", 0.0049, 0.3204, 0.8654], ["O", "8f", 0.0762, 0.2741, 0.1138], ["O", "8f", 0.0911, 0.483, 0.1204], ["O", "8f", 0.1148, 0.1158, 0.9408], ["O", "8f", 0.1704, 0.1151, 0.2957], ["O", "8f", 0.222, 0.1418, 0.7536], ["O", "8f", 0.2514, 0.1394, 0.486]], "relaxed_in": "r²SCAN", "starting_structure": "a measured one from the Crystallography Open Database"}, "ground_state": {"method": "r²SCAN", "program": "dft", "energy_above_hull_meV_per_atom": 3, "magnetic_order": "none"}, "notes_on_the_results": {"notes": ["The second strongest line, at 991 cm⁻¹, is 99% as strong as the strongest, so a small error could make them change places.", "The Born charges, as means over directions and each element's atoms, are 2.67 for Ba, 2.01 for Mg, 2.91 for Si and −1.79 for O. A line's dipole needn't follow from the mean Born charges, since their principal values run from −2.61 to −1.11 for O."]}, "run_times": {"this_property": ["r²SCAN DFPT Γ-point phonons, permittivity and Born charges with their ground state (48 atoms, 16 k-points, further k-points of its own for the field's response): 2.8 min on 16 vCPUs (AMD EPYC)."]}}